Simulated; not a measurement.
{"formula": "Co2Ni3Pd", "space_group": "R-3m", "property": "band gap", "method": {"name": "HSE06, without phonons or spin–orbit coupling", "program": "dft", "known_error": "In our tests HSE06 closed several narrow gaps, of up to 0.3 eV, and an optical one of 0.75 eV. A zero can also be false where the real crystal has a lower symmetry."}, "notes": ["The remaining notes are on the crystal's structure and ground state.", "r²SCAN puts the magnetic metals Cr, Fe and Co too low in energy beside many of their compounds, so one that has been made can seem unstable, most of all where that element is among its competing phases.", "r²SCAN can give a metal moments that are too large, or that the real one lacks, and can choose the wrong order."], "structure": {"cell": {"a": 5.038, "c": 18.751}, "sites": [["Co", "3a", 0, 0, 0], ["Co", "9e", 0.5, 0, 0], ["Ni", "18h", 0.1642, 0.8358, 0.5591], ["Pd", "6c", 0, 0, 0.2199]], "relaxed_in": "r²SCAN", "starting_structure": "a calculated one from the Alexandria database"}, "values": {"band_gap_eV": 0.0}, "ground_state": {"method": "r²SCAN", "program": "dft", "energy_above_hull_meV_per_atom": 63, "band_gap_eV": 0.0, "magnetic_order": "ferromagnetic"}, "notes_on_the_results": {"notes": ["Neither spin has a gap at the Fermi level in HSE06."]}, "run_times": {"this_property": ["HSE06 single point with band energies (12 atoms, 128 k-points, bands at 7 k-points, spin-polarised): 98 s on 16 vCPUs (AMD EPYC).", "HSE06 single point (12 atoms, 128 k-points, spin-polarised): 76 s on 16 vCPUs (Intel Xeon).", "Together these used 46 vCPU-minutes."]}}